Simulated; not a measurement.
{"formula": "Mg5SnO4(BO3)2", "space_group": "C2/m", "property": "effective masses", "method": {"name": "r²SCAN without spin–orbit coupling or phonons, as the bare bands' conductivity masses, averaged over each edge's carriers at 300 K", "program": "The DFT code and BoltzTraP2 26.3.1", "known_error": "We have no test on bands as narrow as its holes', whose masses depend strongly on the functional, and whose real carriers often hop as small polarons, while in our tests the electrons' masses of 12 semiconductors were 8% off HSE06's."}, "notes": ["A carrier's mass is the harmonic mean over directions.", "The distance to the next band is the least at one k-point, among the states within 0.1 eV of the edge.", "A density-of-states mass gives the effective density of states at 300 K, and can lie under the conductivity mass where a band isn't parabolic.", "The calculated cell is nearly 2 copies of a smaller one. That folds the bands, so the next band can be the same one, brought from another wavevector.", "The remaining notes are on the crystal's structure and ground state.", "The gap in r²SCAN is typically 20 to 30% too narrow, by our tests."], "values": {"electron_mass_mₑ": 0.47, "electron_masses_by_direction_mₑ": {"along b": 0.4, "at 17° from the normal to the ab plane": 0.5, "at 17° from a": 0.52}, "electron_density_of_states_mass_mₑ": 0.46, "effective_density_of_conduction_states_at_300_K_per_cm3": 7.9e+18, "distance_to_the_next_conduction_band_eV": 0.81, "hole_mass_mₑ": 20, "hole_masses_by_direction_mₑ": {"along a": 9.8, "normal to the ab plane": 40, "along b": 42}, "hole_density_of_states_mass_mₑ": 13, "effective_density_of_valence_states_at_300_K_per_cm3": 1.1e+21, "distance_to_the_next_valence_band_eV": 0.01}, "structure": {"cell": {"a": 18.701, "b": 6.117, "c": 15.509, "beta": 127.07}, "sites": [["Mg", "4g", 0, 0.2395, 0], ["Mg", "4h", 0, 0.2413, 0.5], ["Mg", "4i", 0.0583, 0, 0.3797], ["Mg", "4i", 0.177, 0, 0.1177], ["Mg", "4i", 0.2431, 0, 0.9981], ["Mg", "4i", 0.2451, 0, 0.5002], ["Mg", "8j", 0.1391, 0.2526, 0.782], ["Mg", "8j", 0.1429, 0.2449, 0.282], ["Sn", "4i", 0.3221, 0, 0.8843], ["Sn", "4i", 0.437, 0, 0.6136], ["B", "4i", 0.0397, 0, 0.8588], ["B", "4i", 0.1809, 0, 0.6381], ["B", "4i", 0.3161, 0, 0.3577], ["B", "4i", 0.4553, 0, 0.1391], ["O", "4i", 0.0465, 0, 0.2371], ["O", "4i", 0.0527, 0, 0.9567], ["O", "4i", 0.0959, 0, 0.5429], ["O", "4i", 0.1121, 0, 0.8552], ["O", "4i", 0.1907, 0, 0.7355], ["O", "4i", 0.2426, 0, 0.3585], ["O", "4i", 0.2572, 0, 0.6439], ["O", "4i", 0.3067, 0, 0.2629], ["O", "4i", 0.3831, 0, 0.1411], ["O", "4i", 0.4035, 0, 0.4554], ["O", "4i", 0.4473, 0, 0.044], ["O", "4i", 0.4577, 0, 0.7647], ["O", "8j", 0.0197, 0.2536, 0.6429], ["O", "8j", 0.1232, 0.254, 0.1429], ["O", "8j", 0.155, 0.2582, 0.4229], ["O", "8j", 0.2321, 0.2583, 0.0771]], "relaxed_in": "r²SCAN", "starting_structure": "a calculated one from the Alexandria database"}, "ground_state": {"method": "r²SCAN", "program": "dft", "energy_above_hull_meV_per_atom": 0, "magnetic_order": "none"}, "run_times": {"this_property": ["r²SCAN single point with band energies, 5 runs (72 atoms, 24 k-points): from 25 s (bands at 35 k-points) to 3.4 min (bands at 320 k-points) on 16 vCPUs (AMD EPYC), summing to 9.7 min.", "BoltzTraP2, band interpolation and Boltzmann transport (72 atoms, 19 bands, 348 irreducible k-points): 7 s on 4 vCPUs (AMD EPYC).", "Together these used 2.6 vCPU-hours."]}}